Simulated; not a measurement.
{"formula": "In3AlP4", "space_group": "P-43m", "property": "point defect", "of": {"defect": "O on P's site"}, "method": {"name": "HSE06 supercell at one k-point, with the atoms held where r²SCAN left them after a search in PBEsol, and corrected for its size", "program": "VASP 6.6.1, with our DFT code for the band gap and the permittivities, and pydefect 0.10.1 for the correction", "known_error": "Twenty donors' levels were 0.13 eV from measured ones on average, but the eight deeper than 0.1 eV were 0.3 off and the worst 1.2."}, "notes": ["Only the nearest neighbours are listed, so longer bonds may be left out.", "The remaining notes are on the crystal's structure and ground state.", "The gap in r²SCAN is typically 20 to 30% too narrow, by our tests."], "caution": "Some of these results are doubtful; see the notes after them.", "structure": {"cell": {"a": 5.793}, "sites": [["In", "3c", 0, 0.5, 0.5], ["Al", "1a", 0, 0, 0], ["P", "4e", 0.2386, 0.2386, 0.2386]], "relaxed_in": "r²SCAN", "starting_structure": "a calculated one from the Alexandria database"}, "values": {"host_band_gap_eV": 2.0, "stable_charges": [1, -1], "further_charges_may_be_stable": true, "transition_levels": [{"charges": "+1/-1", "above_valence_band_eV": 1.3, "below_conduction_band_eV": 0.71}]}, "ground_state": {"method": "r²SCAN", "program": "our DFT code", "energy_above_hull_meV_per_atom": 9, "magnetic_order": "none"}, "notes_on_the_results": {"notes": ["Charges from +1 to −3 were calculated, in a supercell of 48 atoms whose images lie 10.0 Å apart. There, at one mean-value k-point, away from Γ, VASP relaxed 18 defect structures with PBEsol, and then, with r²SCAN, the best at each charge that the defect held. A relaxation stops, often at its first step in the second functional, once it is predicted to gain under 4 meV more in the first or 8 meV in the second, and that gain is counted. One that runs out of steps may have up to 50 meV left. The size correction (after Kumagai and Oba) uses a static permittivity of 11.7.", "VASP then ran HSE06 on five of the defect's structures and on the perfect cell, with the atoms held. Those are the states that were stable in r²SCAN or might become so, and the hybrid hasn't tested any other charge. The valence-band top is the perfect cell's highest level, moved by r²SCAN's step from its k-point to the true top, and the gap of 2.0 eV is HSE06's by our DFT code.", "As the Fermi level rises through the gap, the defect's charge goes from +1 to −1. (+1/−1) lies 1.30 eV above the valence-band top and 0.71 eV below the conduction-band bottom. It takes more than one electron at once, but there the charge 0 lies 0.08 eV higher, so near that a negative U isn't shown.", "Counting from the valence-band top, the study from r²SCAN's energies, in the same gap, has (+1/0) at 1.19 eV; (0/−1) unsettled at 1.30 eV. That study's energy at a charge of 0 isn't plain r²SCAN's, whose self-interaction tends to spread a carrier. The trapped electron's energy is taken from its orbital, as calculated in the same structure without that carrier. Not all of that study's levels are settled.", "At a charge of +1, it has 1 Al at 1.88 Å and 3 In at 2.45 Å, where P had 1 Al at 2.39 Å and 3 In at 2.55 Å. At a charge of −1, it has 1 Al at 1.77 Å and 3 In at 2.17 to 2.71 Å, where P had 1 Al at 2.39 Å and 3 In at 2.55 Å, and lies 0.7 Å off the site.", "With self-interaction taken out, the study in r²SCAN traps an electron 0.82 eV from the conduction-band bottom, at a charge of 0. Methods can differ by half an eV or more on such a carrier, even on one structure."]}, "run_times": {"this_property": ["Our DFT code, r²SCAN single point (8 atoms, 54 k-points): 5 s on 4 vCPUs (AMD EPYC).", "Our DFT code, HSE06 single point with band energies (8 atoms, 54 k-points, bands at 1 k-point): 16 s on 16 vCPUs (AMD EPYC).", "Our DFT code, r²SCAN single point with band energies (8 atoms, 5×5×5 k-mesh, bands at 4 k-points): 6 s on 4 vCPUs (AMD EPYC).", "Our DFT code, r²SCAN DFPT Γ-point phonons, permittivity and Born charges with their ground state (8 atoms, 5×5×5 k-mesh, further k-points of its own for the field's response): 20 s on 16 vCPUs (AMD EPYC).", "pydefect, finite-size charge corrections, 25 runs: 1 to 3 s each on 4 vCPUs, summing to 53 s.", "Its runs, timed or not, include those on the perfect crystal, and the semilocal search for the defect's structures."]}}